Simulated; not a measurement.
{"material": "Ti(0001) on HfSi₂(101) (C49 structure)", "family": "metal films on ceramics with which they would react", "design": {"metal": "Ti(0001)", "substrate": "HfSi2(101)"}, "interface": "Ti(0001) on HfSi₂(101) (C49 structure)", "metal_structure": "hcp", "model": "A clean film on a clean face, at 0 K. It is strained to a common cell with at least six of its atoms to a layer, and never to a smaller one or a multiple of that, even where the two lattices match, so it usually meets the face at many different sites. The work of adhesion is the work to part them, or twice the metal's surface energy if that is less. The contact angle follows from it by the Young–Dupré equation.", "method": "r²SCAN+rVV10 with PAW at 450 eV, in the DFT code. The learned potential PET-MAD searched for the face's reconstruction and the film's placing, and DFT relaxed the lowest that it found, with the ceramic's lower half held and the film's outer layers rigid. There is no dipole correction. Each material's crystal and surface energy, and an insulator's band edges, were calculated once beforehand, and aren't among this design's timed runs.", "check_against_measurements": {"summary": "This method failed its check. On 45 pairs that would react, changes in the work of adhesion were 1.3 J/m² from those of liquid drops, mostly read at second hand, where 0.45 was allowed and predicting none gives 0.94. Under half of the large changes had the right sign. The drops' works were divided by 0.78, for temperature. A real drop lies on the products of its reaction, while this film lies on the unreacted crystal. The angle was not scored, and the height and any barrier are unchecked.", "properties": {}}, "work_of_adhesion_J_per_m2": 4.42, "work_to_part_J_per_m2": 4.42, "work_to_part_before_sides_relax_J_per_m2": 5.31, "work_to_part_by_PET_MAD_J_per_m2": 4.14, "given_back_as_sides_relax_J_per_m2": {"film": 0.78, "ceramic": 0.11}, "contact_angle_degrees": 33, "metal_surface_energy_J_per_m2": 2.4, "ceramic_surface_energy_mean_of_both_faces_J_per_m2": 1.95, "first_layer_above_highest_ceramic_atom_angstrom": 1.61, "first_layer_to_nearest_ceramic_atom": {"Ti–Hf": {"least_angstrom": 2.77, "mean_angstrom": 3.17, "film_atoms": 10, "film_atoms_near_the_least": 6, "near_means_within_angstrom": 0.35}, "Ti–Si": {"least_angstrom": 2.46, "mean_angstrom": 2.57, "film_atoms": 10, "film_atoms_near_the_least": 10, "near_means_within_angstrom": 0.35}}, "in_the_top_angstrom_of_a_cell_of_the_bare_face": "4 Si and 2 Hf", "area_angstrom2": 74.9, "film_principal_strains": [0.0161, -0.0077], "angle_as_laid_between_film_shortest_in_plane_bond_and_face_shortest_repeat_degrees": 29.4, "k_mesh": [5, 2, 1], "crystals": ["HfSi₂ is indexed in Cmcm, with a = 3.652 Å, b = 14.527 Å, c = 3.636 Å, as DFT relaxed it. It started from the Crystallography Open Database's entry 1538646, which PET-MAD relaxed first."], "structure_relaxed_by_PET_MAD": {"cell_angstrom": [[5.153, 0.0, 0.0], [0.0, 14.527, 0.0], [0.0, 0.0, 27.727]], "elements": ["Hf", "Hf", "Si", "Si", "Si", "Si", "Hf", "Si", "Si", "Hf", "Si", "Si", "Hf", "Hf", "Si", "Si", "Si", "Si", "Hf", "Hf", "Si", "Si", "Si", "Si", "Hf", "Hf", "Si", "Si", "Si", "Si", "Hf", "Hf", "Si", "Si", "Si", "Si", "Hf", "Si", "Si", "Hf", "Si", "Si", "Ti", "Ti", "Ti", "Ti", "Ti", "Ti", "Ti", "Ti", "Ti", "Ti", "Ti", "Ti", "Ti", "Ti", "Ti", "Ti", "Ti", "Ti", "Ti", "Ti", "Ti", "Ti", "Ti", "Ti", "Ti", "Ti", "Ti", "Ti", "Ti", "Ti", "Ti", "Ti", "Ti", "Ti", "Ti", "Ti", "Ti", "Ti", "Ti", "Ti"], "positions_angstrom": [[0.655, 8.735, 5.807], [3.231, 13.056, 5.807], [0.662, 13.846, 5.5], [3.239, 7.946, 5.5], [0.725, 3.735, 5.818], [3.301, 3.53, 5.82], [1.899, 1.503, 6.955], [1.894, 6.382, 6.636], [1.949, 10.889, 6.901], [4.474, 5.761, 6.955], [4.47, 0.881, 6.636], [4.525, 10.902, 6.9], [3.26, 8.751, 8.207], [0.684, 13.039, 8.206], [3.286, 13.832, 8.241], [0.71, 7.957, 8.241], [3.227, 3.634, 8.236], [0.65, 3.629, 8.235], [4.534, 1.532, 9.508], [1.958, 5.732, 9.508], [4.534, 6.486, 9.508], [1.958, 0.777, 9.508], [4.534, 10.891, 9.508], [1.958, 10.899, 9.508], [0.652, 8.775, 10.853], [3.227, 13.014, 10.853], [0.65, 13.776, 10.749], [3.228, 8.018, 10.749], [0.688, 3.627, 10.833], [3.268, 3.639, 10.832], [2.008, 1.498, 12.122], [4.584, 5.767, 12.124], [2.005, 6.464, 12.112], [4.581, 0.806, 12.112], [1.895, 10.875, 12.138], [4.474, 10.92, 12.138], [3.244, 8.729, 13.221], [3.278, 13.945, 13.516], [3.33, 3.633, 13.308], [0.668, 13.066, 13.219], [0.702, 7.85, 13.517], [0.754, 3.634, 13.308], [2.069, 2.888, 15.37], [4.625, 1.507, 14.609], [2.047, 5.757, 14.61], [4.643, 4.377, 15.374], [2.045, 8.436, 15.711], [4.503, 7.196, 15.466], [3.036, 11.526, 14.491], [5.614, 10.268, 14.492], [1.932, 14.593, 15.468], [4.626, 13.357, 15.711], [3.058, 4.402, 17.556], [5.635, 2.875, 17.556], [3.16, 7.152, 17.749], [5.816, 5.875, 17.435], [3.336, 10.36, 17.3], [5.511, 8.737, 17.644], [2.935, 13.063, 17.646], [5.915, 11.442, 17.297], [3.234, 1.406, 17.438], [5.732, 14.65, 17.744], [2.196, 2.916, 19.914], [4.773, 1.463, 19.914], [2.196, 5.821, 19.914], [4.773, 4.368, 19.914], [2.196, 8.726, 19.914], [4.773, 7.274, 19.914], [2.196, 11.632, 19.914], [4.773, 10.179, 19.914], [2.196, 14.537, 19.914], [4.773, 13.084, 19.914], [3.055, 4.368, 22.227], [5.632, 2.916, 22.227], [3.055, 7.274, 22.227], [5.632, 5.821, 22.227], [3.055, 10.179, 22.227], [5.632, 8.726, 22.227], [3.055, 13.084, 22.227], [5.632, 11.632, 22.227], [3.055, 1.463, 22.227], [5.632, 14.537, 22.227]]}, "structure_relaxed_by_DFT": {"cell_angstrom": [[5.153, 0.0, 0.0], [0.0, 14.527, 0.0], [0.0, 0.0, 27.727]], "elements": ["Hf", "Hf", "Si", "Si", "Si", "Si", "Hf", "Si", "Si", "Hf", "Si", "Si", "Hf", "Hf", "Si", "Si", "Si", "Si", "Hf", "Hf", "Si", "Si", "Si", "Si", "Hf", "Hf", "Si", "Si", "Si", "Si", "Hf", "Hf", "Si", "Si", "Si", "Si", "Hf", "Si", "Si", "Hf", "Si", "Si", "Ti", "Ti", "Ti", "Ti", "Ti", "Ti", "Ti", "Ti", "Ti", "Ti", "Ti", "Ti", "Ti", "Ti", "Ti", "Ti", "Ti", "Ti", "Ti", "Ti", "Ti", "Ti", "Ti", "Ti", "Ti", "Ti", "Ti", "Ti", "Ti", "Ti", "Ti", "Ti", "Ti", "Ti", "Ti", "Ti", "Ti", "Ti", "Ti", "Ti"], "positions_angstrom": [[0.655, 8.735, 5.807], [3.231, 13.056, 5.807], [0.662, 13.846, 5.5], [3.239, 7.946, 5.5], [0.725, 3.735, 5.818], [3.301, 3.53, 5.82], [1.899, 1.503, 6.955], [1.894, 6.382, 6.636], [1.949, 10.889, 6.901], [4.474, 5.761, 6.955], [4.47, 0.881, 6.636], [4.525, 10.902, 6.9], [3.26, 8.751, 8.207], [0.684, 13.039, 8.206], [3.286, 13.832, 8.241], [0.71, 7.957, 8.241], [3.227, 3.634, 8.236], [0.65, 3.629, 8.235], [4.534, 1.532, 9.508], [1.958, 5.732, 9.508], [4.534, 6.486, 9.508], [1.958, 0.777, 9.508], [4.534, 10.891, 9.508], [1.958, 10.899, 9.508], [0.66, 8.764, 10.865], [3.236, 13.027, 10.865], [0.662, 13.774, 10.743], [3.239, 8.016, 10.743], [0.685, 3.634, 10.828], [3.261, 3.63, 10.828], [2.007, 1.499, 12.128], [4.583, 5.766, 12.127], [2.019, 6.449, 12.107], [4.595, 0.815, 12.107], [1.923, 10.876, 12.117], [4.5, 10.916, 12.117], [3.25, 8.731, 13.214], [3.285, 13.958, 13.505], [3.314, 3.639, 13.315], [0.674, 13.061, 13.215], [0.708, 7.834, 13.505], [0.737, 3.626, 13.316], [2.059, 2.869, 15.365], [4.617, 1.538, 14.631], [2.041, 5.729, 14.63], [4.635, 4.4, 15.364], [2.04, 8.422, 15.685], [4.471, 7.216, 15.434], [3.064, 11.538, 14.451], [5.64, 10.255, 14.452], [1.894, 14.58, 15.434], [4.615, 13.374, 15.685], [2.976, 4.414, 17.501], [5.552, 2.857, 17.502], [3.099, 7.141, 17.691], [5.74, 5.864, 17.442], [3.293, 10.357, 17.268], [5.462, 8.731, 17.589], [2.885, 13.067, 17.589], [5.869, 11.441, 17.267], [3.164, 1.407, 17.443], [5.676, 14.658, 17.69], [2.151, 2.91, 19.863], [4.728, 1.457, 19.863], [2.151, 5.815, 19.863], [4.728, 4.363, 19.863], [2.151, 8.721, 19.863], [4.728, 7.268, 19.863], [2.151, 11.626, 19.863], [4.728, 10.174, 19.863], [2.151, 14.532, 19.863], [4.728, 13.079, 19.863], [3.01, 4.363, 22.176], [5.587, 2.91, 22.176], [3.01, 7.268, 22.176], [5.587, 5.815, 22.176], [3.01, 10.174, 22.176], [5.587, 8.721, 22.176], [3.01, 13.079, 22.176], [5.587, 11.626, 22.176], [3.01, 1.457, 22.176], [5.587, 14.532, 22.176]]}, "notes_on_the_results": {"warnings": ["The ceramic itself would cleave for less than the work of adhesion, at 3.89 J/m².", "By PET-MAD's energies of known phases, these two would react, by 0.49 eV an atom. This is their contact before any new phase has grown."]}, "run_times": ["search of a film's placings with PET-MAD (82 atoms): 78 s on 16 vCPUs (AMD EPYC).", "r²SCAN+rVV10 relaxation of a slab, 5 runs (40 to 82 atoms): 39 to 757 s each on 16 vCPUs (Intel Xeon)."]}